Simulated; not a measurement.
{"formula": "Na2ThP2", "space_group": "P-3m1", "property": "spin–orbit splittings at the band edges", "method": {"name": "r²SCAN with spin–orbit coupling", "program": "dft", "known_error": "In our tests on 11 semiconductors with no atom heavier than tellurium, r²SCAN's split-off energies were typically 5% under the measured ones (in Carrier and Wei, arXiv:cond-mat/0403409), while its gaps are usually too narrow, and its spin splittings have had only one test against measurement (Sakano et al., arXiv:1205.3005)."}, "notes": ["The bands, and so the gap, were made self-consistent with spin–orbit coupling, with no atom moved.", "The crystal has an inversion, which with time reversal keeps every level twofold, so no band's spins are split.", "Coordinates of k are in the reciprocal axes of the conventional cell.", "The remaining notes are on the crystal's structure and ground state.", "The gap in r²SCAN is typically 20 to 30% too narrow, by our tests."], "values": {"r²SCAN_gap_without_the_coupling_eV": 1.73, "r²SCAN_gap_with_the_coupling_eV": 1.72, "valence_top_at": "Γ", "conduction_bottom_at": "near k = (0, 0.33, 0.44)", "valence_spin_splitting_meV": 0, "valence_spin_splitting_coefficient_α_eV_Å": 0, "conduction_spin_splitting_meV": 0, "conduction_spin_splitting_coefficient_α_eV_Å": 0}, "structure": {"cell": {"a": 4.385, "c": 7.376}, "sites": [["Na", "2d", "1/3", "2/3", 0.3791], ["Th", "1a", 0, 0, 0], ["P", "2d", "1/3", "2/3", 0.7943]], "relaxed_in": "r²SCAN", "starting_structure": "a calculated one from the Open Quantum Materials Database"}, "ground_state": {"method": "r²SCAN", "program": "dft", "energy_above_hull_meV_per_atom": 0, "magnetic_order": "none"}, "notes_on_the_results": {"notes": ["Without the coupling, neither edge is a threefold level that lies clear of the other bands, so no split-off energy is given."]}, "run_times": {"this_property": ["r²SCAN+SOC single point with band energies (5 atoms, 81 k-points, with a search for the band edges over many further k-points): 3 s on 16 vCPUs (AMD EPYC)."]}}